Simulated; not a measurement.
{"formula": "CuCrP2S6", "space_group": "P2_1/c", "property": "magnetic ground state among collinear orders", "method": {"name": "r²SCAN+rVV10", "program": "dft", "known_error": "On insulators without a U in our tests, it told rightly whether a magnet has a net moment or is an antiferromagnet in 124 of 135, missed measured ordered moments by 0.4 μB on average, and gave an order to 9 of 22 that really have none. Its competing phases and elements may have used one too. Put on one zero, their energies agreed within 0.13 meV per atom in nine of ten, but about one magnetic run in fifty ended in another state."}, "notes": ["The moments are spins alone, and a site's is that within a sphere whose radius is about 0.4 of its atom's shortest bond.", "A measured crystal that otherwise matches it is reported with a distortion to a lower symmetry, which the calculated one lacks.", "Without a U, the gap in r²SCAN+rVV10 of a compound with moments on an open d shell can be several times too narrow."], "caution": "Some of these results are doubtful; see the notes after them.", "structure": {"cell": {"a": 5.935, "b": 10.295, "c": 13.448, "beta": 106.64}, "sites": [["Cu", "4e", 0.1789, 0.2481, 0.1393], ["Cr", "4e", 0.2514, 0.5851, 0.7492], ["P", "4e", 0.2057, 0.5858, 0.1677], ["P", "4e", 0.3115, 0.5786, 0.3359], ["S", "4e", 0.0034, 0.5604, 0.3777], ["S", "4e", 0.0225, 0.5711, 0.8745], ["S", "4e", 0.0228, 0.7477, 0.6298], ["S", "4e", 0.4667, 0.7419, 0.8802], ["S", "4e", 0.4856, 0.5807, 0.6267], ["S", "4e", 0.4903, 0.0719, 0.3695]], "relaxed_in": "r²SCAN+rVV10", "starting_structure": "a measured one from the Crystallography Open Database"}, "values": {"magnetic_order": "antiferromagnetic", "kind_of_order_is_decided_in_this_method": false, "net_moment_μB_per_formula_unit": 0.0, "site_moments_μB": {"Cr": [2.76, -2.76]}, "list_of_orders": [{"order": "the ground state's order (spins opposed in none of the Cr–Cr pairs at 5.93 Å, all at 6.74 Å and all at 6.77 Å)", "energy_meV_per_magnetic_atom": -0.4}, {"order": "parallel spins", "energy_meV_per_magnetic_atom": 0}, {"order": "spins opposed in 1/4 of the Cr–Cr pairs at 5.93 Å, none at 6.74 Å and all at 6.77 Å", "energy_meV_per_magnetic_atom": 3.4}, {"order": "spins opposed in 1/4 of the Cr–Cr pairs at 5.93 Å, none at 6.74 Å and none at 6.77 Å", "energy_meV_per_magnetic_atom": 3.6}, {"order": "spins opposed in all of the Cr–Cr pairs at 5.93 Å, none at 6.74 Å and all at 6.77 Å", "energy_meV_per_magnetic_atom": 8.2}]}, "ground_state": {"method": "r²SCAN+rVV10", "program": "dft", "energy_above_hull_meV_per_atom": 0}, "notes_on_the_results": {"notes": ["By their coarse meshes of k-points, the list's energies can be several meV off.", "The crystal's relaxation began in space group Pc with 40 atoms in the primitive cell, and ended within 0.03 Å of the higher symmetry of space group P2_1/c.", "The magnetic order is undecided, since the lowest states are too close to rank with confidence. One of them has a net moment of 3.0 μB per formula unit, and the values are for another. Spins are parallel out to 5.95 Å, and opposed in all of the Cr–Cr pairs at 6.74 Å and in all at 6.77 Å. The spins form alternating (001) layers, 6.4 Å apart.", "This is the lowest state found from 19 collinear starts. The list's distances and energies, per Cr, are from rougher runs with fewer k-points, on the structure relaxed from parallel spins. With the two compared states relaxed and with the full k-points, this state lies 0.4 meV per Cr below parallel spins. The gap depends on the order: in r²SCAN+rVV10 and on the same k-points, another state, with a net moment of 3.0 μB per formula unit, has a gap that is 0.08 eV narrower. The list leaves out further states, from +3.6 up."]}}